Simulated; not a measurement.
{"material": "amorphous Zn₇₇In₁₃Si₁₀ oxide", "nominal_atomic_percent": {"In": 6.0, "O": 53.81, "Si": 4.62, "Zn": 35.57}, "how_its_cells_were_made": "The learned potential PET-MAD-S 1.6 cooled 6 melts of about 100 atoms (starting temperature 2500 to 2800 K) at 54 to 180 K/ps, with its pressure corrected to DFT's, to 45% of their starting temperature, and then to 300 K in a few ps. VASP, in r²SCAN+rVV10 without spin, then relaxed each glass's atoms and volume at 0 K. Springs kept the hot anions from pairing. So fast a quench leaves more disorder than a real glass has, and the composition may really crystallise or unmix.", "cell": "Number 1 of 6. One cell's values scatter about the glass's.", "atoms_in_the_cell": {"In": 6, "O": 55, "Si": 5, "Zn": 36}, "structure": {"method": "A learned potential's quench, last relaxed in r²SCAN+rVV10 by our DFT code.", "cubic_cell_side_angstrom": 10.917, "positions_angstrom": {"In": [[1.51, 5.54, 8.67], [2.69, 7.62, 3.09], [1.6, 0.32, 8.52], [5.32, 8.31, 0.69], [10.74, 8.07, 7.47], [10.57, 4.62, 6.05]], "O": [[8.59, 0.54, 9.76], [9.55, 5.72, 4.66], [10.69, 1.02, 7.81], [8.8, 0.46, 5.97], [2.29, 10.83, 2.24], [3.31, 4.53, 6.16], [5.68, 4.45, 2.94], [2.01, 7.48, 1.17], [7.06, 4.28, 9.67], [3.58, 7.67, 5.13], [5.4, 1.32, 9.56], [8.94, 3.55, 6.99], [4.35, 9.42, 7.36], [7.45, 2.09, 1.17], [9.29, 7.77, 2.8], [3.04, 10.6, 4.62], [6.77, 6.64, 4.39], [0.79, 7.35, 9.29], [6.36, 9.34, 5.57], [3.72, 9.04, 10.25], [1.18, 9.68, 6.98], [8.37, 6.52, 7.52], [4.56, 8.59, 2.7], [2.8, 1.39, 7.24], [6.71, 3.02, 4.89], [9.12, 2.89, 3.71], [3.19, 5.09, 2.36], [3.61, 6.18, 8.2], [4.25, 3.65, 8.5], [6.05, 7.54, 9.56], [5.11, 6.13, 0.89], [1.84, 4.42, 10.44], [9.58, 8.46, 5.63], [9.79, 3.23, 10.22], [0.42, 4.5, 1.99], [2.62, 1.28, 10.28], [9.34, 9.93, 1.07], [1.17, 8.95, 3.78], [0.93, 3.32, 4.83], [0.77, 6.33, 6.76], [10.9, 1.67, 1.37], [0.84, 10.16, 10.18], [7.79, 10.01, 3.1], [5.79, 10.39, 0.58], [5.32, 1.06, 3.08], [4.65, 3.58, 0.62], [9.29, 9.06, 8.56], [0.48, 0.5, 4.26], [6.83, 9.91, 8.1], [7.32, 8.05, 1.32], [5.59, 0.77, 6.57], [1.36, 6.29, 4.04], [8.21, 4.92, 1.81], [0.79, 3.81, 7.71], [5.8, 5.12, 6.87]], "Si": [[4.29, 4.87, 7.43], [5.77, 10.09, 6.88], [1.68, 10.48, 3.72], [8.51, 8.96, 2.04], [4.65, 4.78, 1.74]], "Zn": [[5.58, 1.49, 4.83], [6.79, 10.87, 9.87], [1.73, 4.45, 3.5], [6.2, 2.69, 10.67], [8.27, 6.92, 5.62], [10.67, 7.53, 4.14], [8.82, 0.03, 7.88], [1.32, 0.46, 0.7], [9.73, 4.72, 3.03], [2.42, 6.25, 5.69], [7.58, 4.76, 7.76], [2.87, 9.31, 6.06], [2.05, 2.88, 6.39], [6.79, 0.41, 2.03], [1.8, 8.47, 10.5], [3.29, 3.12, 10.19], [0.44, 3.33, 0.42], [7.62, 8.02, 8.48], [10.12, 2.76, 8.4], [4.14, 0.07, 10.52], [4.2, 10.5, 2.94], [5.4, 8.02, 4.48], [4.34, 7.99, 8.68], [8.49, 4.32, 0.08], [7.3, 3.23, 2.84], [1.68, 5.68, 1.02], [10.81, 0.11, 6.05], [9.19, 1.46, 0.43], [5.99, 5.74, 10.14], [8.26, 9.79, 4.97], [8.42, 2.34, 5.5], [7.57, 6.53, 2.6], [10.78, 2.06, 3.32], [9.84, 9.78, 10.21], [4.56, 1.77, 7.9], [6.04, 4.85, 4.88]]}}, "density": {"method": "The volume that VASP's r²SCAN+rVV10 gave after the learned potential's quench.", "known_error": "It was 4% from the measured density (root mean square) in 45 oxide glasses and dense films.", "g_per_cm3": 5.18}, "thermal_conductivity": {"method": "Calculated by the harmonic theory of Allen and Feldman, in r²SCAN+rVV10 without spin, by our plane-wave PAW DFT code. That relaxed the cell's atoms again at its volume, to 0.003 eV/Å, and found its force constants by perturbation theory, at 500 eV and Γ. They were interpolated to 4×4×4 wavevectors, with the long-ranged forces of the Born charges. A mode's diffusivity sums its couplings to the others by the heat flux, and we gave that sum's delta function a Gaussian's standard deviation of 0.98 meV, which is four spacings of the lower half of the modes. The modes have Bose–Einstein statistics, and the structure is frozen at every temperature. Anharmonicity, the long free paths of sound waves, any electrons' heat and a film's interfaces are left out.", "known_error": "It usually reads low, and it failed its check on films. For about 55 bulk oxide glasses at room temperature, it gave a median 0.8 of the measured value, and 0.65 to 1.1 for eight in ten. About a quarter of those were measured as diffusivities, which we multiplied by our own heat capacities. For 19 oxide and nitride films the median was 0.8 too, but that range was 0.5 to 1.6, and it predicted the changes between one laboratory's films no better than assuming none. In–Zn and In–Ga–Zn oxides read 0.45 to 0.75, and no oxide of Hf or Zr could be checked. Other temperatures are nearly unchecked, and the cold values can be much lower still, as Si₃N₄'s was at 100 K.", "at_300_k_w_per_m_k": 0.691, "along_x_y_and_z_at_300_k_w_per_m_k": [0.666, 0.687, 0.719], "by_temperature_w_per_m_k": {"100 K": 0.432, "150 K": 0.541, "200 K": 0.612, "250 K": 0.659, "300 K": 0.691, "400 K": 0.73, "500 K": 0.751, "600 K": 0.763}}, "dielectric_response": {"method": "Perturbation theory in r²SCAN+rVV10 by our DFT code, on a shifted 2×2×2 mesh, with the ions' part from the harmonic modes at Γ. One soft mode can dominate that part in a cell.", "known_error": "These weren't themselves checked against measurements. In 356 oxide cells both constants were a median 2% above those of a method in VASP, whose static constant erred by about 25% against measured oxides. That one was 1.6 to 1.8 times too high for five of nine films with much La or Zr, and only 0.4 to 0.6 of the four highest measured constants, those of Nb₂O₅, SrTa₂O₆, LaLuO₃ and a bismuth borate.", "electronic_dielectric_constant": 3.76, "static_dielectric_constant": 10.1, "mean_born_charges_e": {"In": 3.04, "O": -1.97, "Si": 3.14, "Zn": 2.06}}, "notes_on_the_results": {"remarks": ["1 of the 6 melts showed Bragg peaks at first, and ended amorphous only when cooled again, faster."]}, "run_times": ["r²SCAN+rVV10 relaxation, perturbation theory with a field and Allen–Feldman sums in our DFT code (102 atoms): 653 s on 16 vCPUs (AMD EPYC)."]}